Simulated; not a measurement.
{"formula": "CdBeO2", "space_group": "I-42d", "property": "lattice thermal conductivity", "of": {"temperature_K": 300}, "method": {"name": "the phonons' Boltzmann equation with three-phonon, four-phonon and isotope scattering, and wave-like tunnelling between branches, on forces from r²SCAN", "program": "The DFT code, phono3py 4.13 and FourPhonon 1.3, with our own scripts for the force constants", "known_error": "In our test of r²SCAN near 300 K on 44 crystals that are bonded in three dimensions, it lay typically 13% above single crystals' measured values and 50% above polycrystals', and one in ten was off by a factor of 2."}, "notes": ["The crystal is taken as perfectly ordered, and any mixing of its elements on one kind of site, as in a solid solution, would usually lower the conductivity, and greatly if their masses differ widely.", "The conductivity is a mean over directions, for the perfect lattice as it is at 0 K, whether or not that survives to this temperature.", "The force constants were fitted to the forces in 140 randomly displaced supercells, with Born charges found by perturbation theory with r²SCAN.", "The strongest bonds set the cubic forces' share, which says little of a loosely held atom.", "The carriers' medians are weighted by the heat that each mode carries, and that of the free path needn't be the product of the other two. These medians follow whichever modes still carry the heat, so more scattering can raise them.", "Branches are counted from the lowest at each wavevector.", "The phonons' mesh has 1,694 wavevectors, and a listed mode's share of the heat is that of all its equivalent wavevectors together. The modes nearest Γ also stand for the longer waves that the mesh misses, so their shares, and those of the lowest frequencies, depend on the mesh.", "Tunnelling between branches is in the conductivity, and is left out of the shares of the heat and of the medians.", "Wavevectors q are in the reciprocal axes of the conventional cell.", "The remaining notes are on the crystal's structure and ground state.", "The gap of an oxide of Zn, Cd, In or tetravalent Sn in r²SCAN is often half the real one."], "structure": {"cell": {"a": 4.648, "c": 7.667}, "sites": [["Cd", "4a", 0, 0, 0], ["Be", "4b", 0, 0, 0.5], ["O", "8d", 0.3496, 0.25, 0.125]], "relaxed_in": "r²SCAN", "starting_structure": "a calculated one from the Alexandria database"}, "values": {"conductivity_W_per_m_K": 8.9, "conductivity_by_axis_W_per_m_K": {"a": 9.2, "b": 9.2, "c": 8.3}, "isotopically_pure_conductivity_W_per_m_K": 9.1, "conductivity_in_100_nm_grains_W_per_m_K": 5.1, "conductivity_by_axis_within_one_100_nm_grain_W_per_m_K": {"a": 5.4, "b": 5.4, "c": 4.6}, "frequency_below_which_heat_is_carried_in_100_nm_grains_cm-1": {"50%": 90, "90%": 435}, "percent_of_heat_by_the_lowest_three_branches_in_100_nm_grains": 56, "lattice_thermal_diffusivity_mm2_per_s": 3.2, "isochoric_heat_capacity_MJ_per_m3_K": 2.79, "heat_carriers": {"median_free_path_nm": 70, "median_speed_km_per_s": 2.9, "median_lifetime_ps": 19, "percent_of_heat_capacity_that_carries_half_the_heat": 0.48}, "frequency_below_which_heat_is_carried_cm-1": {"50%": 56, "90%": 319}, "percent_of_heat_by_frequency_cm-1": {"0 to 50": 41, "50 to 100": 32, "100 to 150": 11, "150 to 200": 0, "200 to 250": 2, "250 to 300": 3, "300 to 350": 2, "350 to 400": 2, "400 to 450": 2, "over 450": 5}, "percent_of_heat_by_branch": {"1": 24, "2": 21, "3": 30, "4": 5, "5": 4, "6": 2, "7 to 24": 15}, "modes_that_carry_the_most_heat": [{"branch": 3, "at": "q = (1/11, 0, 0)", "equivalent_wavevectors": 4, "frequency_cm-1": 42, "speed_km_per_s": 6.3, "lifetime_ps": 53, "percent_of_heat": 5.5}, {"branch": 3, "at": "q = (0, 0, 1/7)", "equivalent_wavevectors": 2, "frequency_cm-1": 30, "speed_km_per_s": 4.7, "lifetime_ps": 180, "percent_of_heat": 5.0}, {"branch": 3, "at": "q = (1/11, 0, 1/7)", "equivalent_wavevectors": 8, "frequency_cm-1": 56, "speed_km_per_s": 5.7, "lifetime_ps": 33, "percent_of_heat": 4.7}, {"branch": 1, "at": "q = (1/11, 0, 0)", "equivalent_wavevectors": 4, "frequency_cm-1": 15, "speed_km_per_s": 2.3, "lifetime_ps": 300, "percent_of_heat": 4.0}, {"branch": 2, "at": "q = (1/11, 0, 0)", "equivalent_wavevectors": 4, "frequency_cm-1": 24, "speed_km_per_s": 3.5, "lifetime_ps": 100, "percent_of_heat": 3.4}, {"branch": 1, "at": "q = (1/11, 0, 1/7)", "equivalent_wavevectors": 8, "frequency_cm-1": 21, "speed_km_per_s": 2.5, "lifetime_ps": 110, "percent_of_heat": 2.9}, {"branch": 3, "at": "q = (1/11, 1/11, 0)", "equivalent_wavevectors": 4, "frequency_cm-1": 55, "speed_km_per_s": 5.5, "lifetime_ps": 41, "percent_of_heat": 2.8}, {"branch": 2, "at": "q = (1/11, 0, 1/7)", "equivalent_wavevectors": 8, "frequency_cm-1": 34, "speed_km_per_s": 3.6, "lifetime_ps": 42, "percent_of_heat": 2.4}], "heat_capacity_weighted_anharmonic_linewidth_percent_of_frequency": 1.7, "cubic_forces_at_classical_thermal_displacements_percent_of_harmonic": 16, "four_phonon_percent_of_heat_carrying_phonons_scattering": 6, "tunnelling_percent_of_conductivity": 4}, "ground_state": {"method": "r²SCAN", "program": "dft", "energy_above_hull_meV_per_atom": 108, "magnetic_order": "none"}, "notes_on_the_results": {"notes": ["The conductivity would be 7% higher without four-phonon scattering, and unchanged in the relaxation-time approximation.", "Our own correction for the longest sound waves, which phono3py's mesh samples poorly, gives 15% of the conductivity.", "The grains' walls are taken to scatter every phonon. The conductivity in grains includes 0.38 W/(m K) of tunnelling, which was calculated again with the walls' scattering added to the modes' widths. The values by axis within one grain include tunnelling.", "Tunnelling isn't calculated again for the mean values without four-phonon scattering and with one isotope of each element, but is held at 0.38 W/(m K).", "By the fitted force constants, the lowest optical mode at Γ is 124 cm⁻¹, moving the atoms mostly perpendicular to c, with 89% of its kinetic energy on Cd and 11% on O; and the lowest mode of the waves that double the cell, at q = (1/2, 1/2, 0), is 55 cm⁻¹, with 93% of its kinetic energy on Cd. A mode can be low because its atoms are heavy, so these shares needn't show which atom is held most loosely.", "A separate calculation of its harmonic spectrum, by frozen waves, found no imaginary mode at its own wavevectors."]}, "run_times": {"this_property": ["Drawing of randomly displaced supercells: 1 s on 4 vCPUs (AMD EPYC).", "r²SCAN single point, 137 runs: from 6 s (32 atoms, 16 k-points) to 72 s (40 atoms, 16 k-points) on 4 vCPUs, summing to 40 min.", "r²SCAN single point, 6 runs: from 7 s (40 atoms, 24 k-points) to 21 s (40 atoms, 50 k-points) on 16 vCPUs (AMD EPYC), summing to 73 s.", "r²SCAN single point (40 atoms, 50 k-points): 3 s on one H100 GPU.", "r²SCAN DFPT permittivity and Born charges with their ground state (8 atoms, 200 k-points, further k-points of its own for the field's response): 24 s on 4 vCPUs (Intel Xeon 6975P-C).", "phono3py and FourPhonon, phonon Boltzmann transport with three-phonon scattering and randomly sampled four-phonon processes, after a fit of force constants to given forces (8 atoms, 1,694 three-phonon q-points): 2.7 min on 16 vCPUs (AMD EPYC).", "Together these used 3.7 vCPU-hours and 3 s of an H100."]}}